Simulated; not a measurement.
{"formula": "Li2MnWO6", "space_group": "R3", "property": "magnetic ground state among collinear orders", "method": {"name": "r²SCAN+U (U = 1.7 eV on Mn and 3 eV on W)", "program": "dft", "known_error": "On oxides and halides with a U in our tests, it told rightly whether a magnet has a net moment or is an antiferromagnet in 158 of 184, missed measured ordered moments by 0.3 μB on average, and gave an order to 10 of 11 that really have none. Its competing phases and elements may have used any of our builds. Put on one zero, their energies agreed within 0.13 meV per atom in nine of ten, but about one magnetic run in fifty ended in another state."}, "notes": ["The moments are spins alone, and a site's is that within a sphere whose radius is about 0.4 of its atom's shortest bond.", "The values with spin–orbit coupling rest on a further run, with no atom moved and the spins started along c. All the others leave it out.", "In our tests on oxides, the gap in r²SCAN with a U missed measured ones by 0.5 eV on average, and was about as often too wide as too narrow."], "caution": "Some of these results are doubtful; see the notes after them.", "structure": {"cell": {"a": 4.985, "c": 13.169}, "sites": [["Li", "3a", 0, 0, 0], ["Li", "3a", 0, 0, 0.5062], ["Mn", "3a", 0, 0, 0.2193], ["W", "3a", 0, 0, 0.7198], ["O", "9b", 0.0511, 0.337, 0.2941], ["O", "9b", 0.0514, 0.7108, 0.7948]], "relaxed_in": "r²SCAN+U (U = 1.7 eV on Mn and 3 eV on W)", "starting_structure": "a calculated one from the Materials Project"}, "values": {"magnetic_order": "antiferromagnetic", "kind_of_order_is_decided_in_this_method": true, "net_moment_μB_per_formula_unit": 0.0, "site_moments_μB": {"Mn": [2.53, -2.53]}, "with_spin_orbit": {"sizes_of_spin_moments_μB": {"Mn": 2.53}}, "without_it_on_the_same_k_points": {"sizes_of_spin_moments_μB": {"Mn": 2.53}}, "list_of_orders": [{"order": "the ground state's order (spins opposed in 2/3 of the Mn–Mn pairs at 4.99 Å and 2/3 at 5.25 Å)", "energy_meV_per_magnetic_atom": -1.9}, {"order": "spins opposed in none of the Mn–Mn pairs at 4.99 Å and all at 5.25 Å", "energy_meV_per_magnetic_atom": -0.1}, {"order": "parallel spins", "energy_meV_per_magnetic_atom": 0}, {"order": "spins opposed in 2/3 of the Mn–Mn pairs at 4.99 Å and 1/3 at 5.25 Å", "energy_meV_per_magnetic_atom": 2.9}]}, "ground_state": {"method": "r²SCAN+U", "program": "dft", "energy_above_hull_meV_per_atom": 55}, "notes_on_the_results": {"notes": ["By their coarse meshes of k-points, the list's energies can be several meV off.", "Spins are opposed in 2/3 of the Mn–Mn pairs at 4.99 Å and in 2/3 at 5.25 Å. The spins form alternating (012) layers, 3.6 Å apart.", "This is the lowest state found from five collinear starts. The list's distances and energies, per Mn, are from rougher runs with fewer k-points, on the structure relaxed from parallel spins. With the full k-points, and relaxed only where that promised a gain, this state lies 1.6 meV per Mn below parallel spins. Relaxing this order promised next to no gain, so its structure is the one to which the parallel start relaxed. The list leaves out the state without moments, which lies at +2899."]}}